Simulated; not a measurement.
{"material": "P-6m2 WC(10-10) on Pm-3m LaPd₃(110)", "family": "joints between two conductors", "design": {"substrate": "LaPd3", "film": "WC", "fit": 1}, "method": "One abrupt interface between two stoichiometric slabs in vacuum, at 0 K, with the film strained to the substrate. Indices are on the axes of each space group's standard setting. Each crystal was relaxed beforehand in r²SCAN+rVV10 in VASP. The learned potential PET-MAD ranked its faces and endings, and with D3 chose the arrangement, and but for magnetic metals and some other magnets set the film's thinning and inner displacements and each slab's far face, which DFT holds as they are. r²SCAN+rVV10 in our DFT code (PAW, 480 eV, dipole correction) relaxed up to 6 Å on each side of the interface, and the same atoms of each slab alone, for up to three pairs of endings. The values are those of the pair with the highest work of separation less the cost of its two cuts, which is the potential's less what the bare slabs gain in DFT.", "check_against_measurements": {"summary": "The works were compared with published values for 30 pairs. The 6 pairs of solid elements, whose values rest on estimated surface energies, were 0.27 J/m² off (root mean square), but the 24 of a metal on a carbide, nitride or boride, mostly measured as liquid drops and then raised by 28% (the median by which the solid metals' calculated surface energies exceed their liquids' measured surface tensions), were 1.3 J/m² too high on average, and their differences hardly beat predicting none (1.15 against 1.26 J/m²). The work functions of 41 faces, nearly all of elements, were 0.31 eV off, and 0.11 eV too low on average. Works between other compounds, and the distance, are unchecked. About a fifth of the library was added after this comparison: most of its magnets, ordered alloys and semimetals, every crystal of over 24 atoms, and those with Pr, Nd or a noble gas.", "properties": {"work of separation": {"bar": "missed, with an error in a change of 1.18 J/m², against a bar of 0.45 and 1.44 for predicting no change", "least_change_taken_as_resolved": "1.45 J/m²"}, "contact potential": {"bar": "missed, with an error in a change of 0.41 eV, against a bar of 0.30 and 0.82 for predicting no change", "least_change_taken_as_resolved": "0.45 eV"}}}, "warnings": ["Nothing tests how far the two crystals would react in time, or whether this interface could be grown. Other faces, endings or oxygen contents can give very different values."], "substrate": {"formula": "LaPd3", "space_group": "Pm-3m", "lattice_lengths_A": [4.184, 4.184, 4.184], "face": "(110)", "cells_in_the_ending": 1, "outer_planes_before_relaxing": "Pd₂, LaPd at 1.5 Å, Pd₂ at 3.0 Å", "on_the_relaxed_bare_face": "each element's outermost atom lies at a depth of 0.0 Å for Pd and 1.1 Å for La", "bare_work_function_eV": 4.23}, "film": {"formula": "WC", "space_group": "P-6m2", "lattice_lengths_A": [2.905, 2.905, 2.833], "face": "(10-10)", "cells_in_the_ending": 1, "outer_planes_before_relaxing": "C, W at 0.8 Å, C at 2.5 Å", "on_the_relaxed_bare_face": "each element's outermost atom lies at a depth of 0.0 Å for C and 0.6 Å for W", "note": "The lattice lengths are the unstrained crystal's, and the bare levels the strained film's.", "bare_work_function_eV": 5.49}, "fit": "6 cells of WC(10-10) on 2 of LaPd₃(110), with [1-210] along [1-10], in 49.5 Å² and 92 atoms; the film is strained by +1.8% and −1.5% in the plane and +0.0% along its normal", "values": {"work_of_separation_J_per_m2": 3.67, "shortest_distance_across_A": 1.97, "contact_potential_eV": 1.26}, "standard_errors": {}, "definitions": {"work_of_separation_J_per_m2": "The energy to part the interface into two relaxed slabs, with the film still strained.", "shortest_distance_across_A": "The shortest distance between an atom of the substrate and one of the film.", "contact_potential_eV": "The film's work function less the substrate's, on the bare faces that join."}, "search": ["the learned potential PET-MAD, with D3's dispersion, relaxed 30 placings of 3 pairs of endings, and has a work of separation of 3.29 J/m² for this one", "LaPd₃ ends, before relaxing and in one cell of its face, in Pd₂, LaPd at 1.5 Å, Pd₂ at 3.0 Å", "WC ends, before relaxing and in one cell of its face, in C, W at 0.8 Å, C at 2.5 Å"], "other_endings": ["in the same DFT with LaPd₃ ending in Pd, LaPd at 1.5 Å, Pd₂ at 3.0 Å (the cut goes through a plane of Pd₂, and leaves it partly filled, with Pd), which ranks 0.45 J/m² behind: contact potential +1.99 eV and work of separation 3.20 J/m², with a bare work function of 3.50 eV for LaPd₃ and C–Pd nearest across (its joined cell's furthest atom, of Pd, moved 2.54 Å; less sure, for a rearranged joined cell)", "in the same DFT with LaPd₃ ending in LaPd, Pd₂ at 1.5 Å, LaPd at 3.0 Å, which ranks 0.80 J/m² behind: contact potential +2.80 eV and work of separation 2.87 J/m², with a bare work function of 2.69 eV for LaPd₃ and C–Pd nearest across (its joined cell's furthest atom, of Pd, moved 0.86 Å)"], "bonding": "shortest distance across 1.97 Å (C–Pd, the film's atom first); contacts within 1.17 times their covalent radii and 0.7 Å of both atoms' shortest: C–Pd 12.1 per nm² at 1.97–2.18 Å, W–Pd 4.0 per nm² at 2.79 Å, W–La 4.0 per nm² at 3.77 Å", "structure": {"cell_A": [[0.0, 5.917, 0.0], [-8.368, 0.0, 0.0], [0.0, 0.0, 35.84]], "symbols": "La Pd Pd Pd La Pd Pd Pd La Pd Pd Pd La Pd Pd Pd La Pd Pd Pd La Pd Pd Pd La Pd Pd Pd La Pd Pd Pd W C W C W C W C W C W C W C W C W C W C W C W C W C W C W C W C W C W C W C W C W C W C W C W C W C W C W C W C W C W C", "substrate_atoms": 32, "positions_from_the_learned_potential_A": [[-4.18, 0.01, 6.57], [-4.18, 2.96, 6.8], [-2.09, 1.43, 8.0], [-2.09, 4.49, 8.0], [-4.19, 2.96, 9.6], [-4.18, 0.0, 9.48], [-2.09, 4.45, 11.03], [-2.09, 1.47, 11.03], [-4.18, 5.92, 12.51], [-4.2, 2.96, 12.53], [-2.09, 1.51, 13.92], [-2.09, 4.4, 13.92], [-4.21, 2.96, 15.58], [-4.21, 5.92, 15.39], [-2.1, 4.56, 16.68], [-2.1, 1.35, 16.68], [-8.36, 0.01, 6.57], [-8.37, 2.96, 6.8], [-6.27, 1.43, 8.0], [-6.27, 4.49, 8.0], [-0.0, 2.96, 9.6], [-8.36, 0.0, 9.48], [-6.28, 4.45, 11.03], [-6.28, 1.47, 11.03], [-0.0, 5.91, 12.52], [-8.35, 2.96, 12.53], [-6.28, 1.5, 13.97], [-6.28, 4.41, 13.97], [-8.34, 2.96, 15.6], [-8.34, 5.91, 15.4], [-6.27, 4.6, 16.78], [-6.27, 1.32, 16.78], [-6.27, 2.96, 29.27], [-7.67, 4.44, 28.55], [-6.27, 4.44, 26.84], [-7.67, 2.97, 25.99], [-6.27, 2.96, 24.31], [-7.66, 4.44, 23.48], [-6.26, 4.44, 21.79], [-7.66, 2.96, 20.94], [-6.26, 2.96, 19.23], [-7.63, 4.43, 18.5], [-6.27, 0.01, 29.27], [-7.67, 1.48, 28.55], [-6.27, 1.49, 26.84], [-7.67, 0.01, 25.99], [-6.27, 0.01, 24.31], [-7.66, 1.49, 23.48], [-6.26, 1.48, 21.79], [-7.66, 0.0, 20.95], [-6.26, 0.0, 19.27], [-7.63, 1.49, 18.5], [-0.69, 2.96, 29.27], [-2.09, 4.44, 28.55], [-0.69, 4.44, 26.84], [-2.09, 2.97, 25.99], [-0.69, 2.96, 24.31], [-2.08, 4.44, 23.48], [-0.68, 4.44, 21.79], [-2.08, 2.96, 20.97], [-0.68, 2.96, 19.24], [-2.08, 4.44, 18.68], [-0.69, 0.01, 29.27], [-2.09, 1.48, 28.55], [-0.69, 1.49, 26.84], [-2.09, 0.01, 25.99], [-0.69, 0.01, 24.31], [-2.08, 1.49, 23.48], [-0.68, 1.48, 21.79], [-2.08, 0.0, 20.97], [-0.68, 0.0, 19.24], [-2.08, 1.48, 18.68], [-3.48, 2.96, 29.27], [-4.88, 4.44, 28.55], [-3.48, 4.44, 26.84], [-4.88, 2.97, 25.99], [-3.48, 2.96, 24.31], [-4.87, 4.44, 23.48], [-3.48, 4.44, 21.79], [-4.88, 2.96, 20.94], [-3.48, 2.96, 19.23], [-4.89, 4.43, 18.5], [-3.48, 0.01, 29.27], [-4.88, 1.48, 28.55], [-3.48, 1.49, 26.84], [-4.88, 0.01, 25.99], [-3.48, 0.01, 24.31], [-4.87, 1.49, 23.48], [-3.48, 1.48, 21.79], [-4.87, 0.0, 20.95], [-3.48, 0.0, 19.24], [-4.89, 1.49, 18.5]], "relaxed_positions_A": [[-4.18, 0.01, 6.57], [-4.18, 2.96, 6.8], [-2.09, 1.43, 8.0], [-2.09, 4.49, 8.0], [-4.19, 2.96, 9.6], [-4.18, 0.0, 9.48], [-2.09, 4.45, 11.03], [-2.09, 1.47, 11.03], [-4.18, 5.92, 12.5], [-4.2, 2.96, 12.53], [-2.09, 1.51, 13.95], [-2.09, 4.41, 13.95], [-4.21, 2.96, 15.53], [-4.21, 5.92, 15.47], [-2.09, 4.55, 16.71], [-2.09, 1.37, 16.71], [-8.36, 0.01, 6.57], [-8.37, 2.96, 6.8], [-6.27, 1.43, 8.0], [-6.27, 4.49, 8.0], [-0.0, 2.96, 9.6], [-8.36, 0.0, 9.48], [-6.28, 4.45, 11.03], [-6.28, 1.47, 11.03], [-0.0, 5.92, 12.5], [-8.35, 2.96, 12.53], [-6.27, 1.49, 13.99], [-6.27, 4.43, 13.99], [-8.33, 2.96, 15.53], [-8.33, 5.92, 15.47], [-6.27, 4.62, 16.82], [-6.27, 1.3, 16.82], [-6.27, 2.96, 29.22], [-7.67, 4.44, 28.51], [-6.27, 4.44, 26.8], [-7.67, 2.96, 25.95], [-6.27, 2.96, 24.27], [-7.66, 4.44, 23.43], [-6.27, 4.44, 21.77], [-7.66, 2.96, 20.91], [-6.27, 2.96, 19.23], [-7.63, 4.44, 18.51], [-6.27, 0.0, 29.22], [-7.67, 1.48, 28.51], [-6.27, 1.48, 26.8], [-7.67, 0.0, 25.95], [-6.27, 0.0, 24.27], [-7.66, 1.48, 23.43], [-6.27, 1.48, 21.77], [-7.67, 0.0, 20.93], [-6.27, 0.0, 19.29], [-7.63, 1.48, 18.51], [-0.69, 2.96, 29.22], [-2.09, 4.44, 28.51], [-0.69, 4.44, 26.8], [-2.09, 2.96, 25.95], [-0.69, 2.96, 24.27], [-2.09, 4.44, 23.43], [-0.69, 4.44, 21.76], [-2.09, 2.96, 20.94], [-0.69, 2.96, 19.23], [-2.09, 4.44, 18.68], [-0.69, 0.0, 29.22], [-2.09, 1.48, 28.51], [-0.69, 1.48, 26.8], [-2.09, 0.0, 25.95], [-0.69, 0.0, 24.27], [-2.09, 1.48, 23.43], [-0.69, 1.48, 21.76], [-2.09, 0.0, 20.94], [-0.68, 0.0, 19.23], [-2.09, 1.48, 18.68], [-3.48, 2.96, 29.22], [-4.88, 4.44, 28.51], [-3.48, 4.44, 26.8], [-4.88, 2.96, 25.95], [-3.48, 2.96, 24.27], [-4.87, 4.44, 23.43], [-3.48, 4.44, 21.76], [-4.87, 2.96, 20.91], [-3.48, 2.96, 19.23], [-4.91, 4.44, 18.51], [-3.48, 0.0, 29.22], [-4.88, 1.48, 28.51], [-3.48, 1.48, 26.8], [-4.88, 0.0, 25.95], [-3.48, 0.0, 24.27], [-4.87, 1.48, 23.43], [-3.48, 1.48, 21.76], [-4.87, 0.0, 20.93], [-3.5, 0.0, 19.23], [-4.91, 1.48, 18.51]], "largest_force_eV_per_A": 0.024}, "run_times": ["structure search with the learned potential PET-MAD and D3 (92 atoms): 123 s on 16 vCPUs (Intel Xeon).", "r²SCAN+rVV10 relaxation of a slab in our DFT code, 7 runs (32 to 92 atoms): 35 to 567 s each on 16 vCPUs (AMD EPYC, Intel Xeon).", "r²SCAN+rVV10 single point of a slab in our DFT code, 7 runs (32 to 92 atoms): 30 to 323 s each on 16 vCPUs (AMD EPYC)."]}